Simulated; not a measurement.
{"formula": "ScB12C2", "space_group": "Imma", "property": "electric field gradients and quadrupole couplings", "method": {"name": "r²SCAN", "program": "dft", "known_error": "In our tests on 74 crystals, none a known magnet or with a U, 83 quadrupole couplings lay typically 10% from the measured ones, but small ones can be far off, and in four salts with nearly degenerate d orbitals Fe's Mössbauer splittings were mostly 1.6 to 3 times too large."}, "notes": ["The gradients are for atoms at rest. Vzz is the tensor's principal value of largest size. A coupling is the size of eQVzz/h, for the isotope's tabulated quadrupole moment Q (Stone, IAEA, INDC(NDS)-0833, 2021). A site's number counts its element's sites in the structure's order.", "The gradients are those of the magnetic state, whose order, uneven filling of the orbitals or slight distortion can give a site a gradient or an asymmetry that the structure's symmetry forbids. Where it makes a site's atoms differ, the largest is given. An NQR line leaves out the hyperfine field of that order, which would split it."], "caution": "Some of these results are doubtful; see the notes after them.", "values": {"sites": {"Sc": {"Vzz_1e21_V_per_m2": 1.41, "asymmetry": 0.41, "isotope": "45Sc", "quadrupole_coupling_size_MHz": 7.49, "highest_NQR_line_MHz": 1.58}, "B1": {"Vzz_1e21_V_per_m2": 0.61, "asymmetry": 0.74, "Vzz_axis": "at 83° to its shortest bond (to C)", "isotope": "11B", "quadrupole_coupling_size_MHz": 0.599, "highest_NQR_line_MHz": 0.326}, "B2": {"Vzz_1e21_V_per_m2": -1.31, "asymmetry": 0.22, "Vzz_axis": "towards a neighbouring B", "isotope": "11B", "quadrupole_coupling_size_MHz": 1.29, "highest_NQR_line_MHz": 0.648}, "B3": {"Vzz_1e21_V_per_m2": -0.62, "asymmetry": 0.4, "Vzz_axis": "towards a neighbouring B", "isotope": "11B", "quadrupole_coupling_size_MHz": 0.61, "highest_NQR_line_MHz": 0.313}, "B4": {"Vzz_1e21_V_per_m2": -0.59, "asymmetry": 0.78, "Vzz_axis": "towards a neighbouring C", "isotope": "11B", "quadrupole_coupling_size_MHz": 0.582, "highest_NQR_line_MHz": 0.319}, "C": {"Vzz_1e21_V_per_m2": 2.56, "asymmetry": 0.02}}}, "structure": {"cell": {"a": 5.579, "b": 9.894, "c": 7.922}, "sites": [["Sc", "4e", 0, 0.25, 0.1494], ["B", "8h", 0, 0.0966, 0.6787], ["B", "8h", 0, 0.1672, 0.4732], ["B", "16j", 0.1632, 0.0608, 0.3396], ["B", "16j", 0.2388, 0.0858, 0.948], ["C", "8h", 0, 0.1632, 0.869]], "relaxed_in": "r²SCAN", "starting_structure": "a guess, made by putting other elements into another crystal's structure, and relaxing or resizing it with learned potentials"}, "ground_state": {"method": "r²SCAN", "program": "dft", "energy_above_hull_meV_per_atom": 5, "magnetic_order": "antiferromagnetic"}, "notes_on_the_results": {"notes": ["By Löwdin's projections, B1's p orbital along the axis of Vzz holds 0.69 electrons, and the two across it 0.76 each on average; B2's p orbital along the axis of Vzz holds 0.94 electrons, and the two across it 0.78 each on average; B3's p orbital along the axis of Vzz holds 0.89 electrons, and the two across it 0.80 each on average. These counts move charge from anions to cations, so they compare only between sites with like neighbours, and to about 0.03 electron. In our tests an imbalance of under 0.2 electron followed the gradient poorly.", "At Sc and C, a coarser mesh of k-points may change the gradient by up to a quarter, or by 0.04 × 10²¹ V/m² where it is small.", "The remaining notes are on the crystal's structure and ground state.", "DFT often gives a metal weak moments that the real one lacks, so this one's may not be real.", "The ground state's Fermi level lies about 1.5 eV above a gap of about 0.8 eV, with 4 electrons between them for every 60 atoms."]}, "run_times": {"this_property": ["r²SCAN single point with electric field gradients, 2 runs (60 atoms, spin-polarised): 70 s (120 k-points) and 1.9 min (224 k-points) on 16 vCPUs (AMD EPYC).", "r²SCAN single point (60 atoms, 250 k-points, spin-polarised): 82 s on 16 vCPUs (AMD EPYC).", "Together these used 71 vCPU-minutes."]}}